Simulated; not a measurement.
{"formula": "RaCO3", "space_group": "Pnma", "property": "relaxed structure and formation energy", "method": {"name": "r²SCAN", "program": "dft", "known_error": "On oxides and halides in our tests, it missed measured formation enthalpies by 0.07 eV per atom and volumes by 1% on average."}, "notes": ["A learned potential took the relaxation's first steps, and DFT finished it. No distortion of lower symmetry was looked for, except any that an order of spins or orbitals brings, so the crystal may be unstable against one.", "The values with spin–orbit coupling rest on a further run, with no atom moved. All the others leave it out.", "The hull is built from a list of measured and predicted phases of these elements, in the same method. Most of those were relaxed by a learned potential and then loosely by DFT, which in a few left the potential's cell as it was.", "A label such as O1 counts that element's sites, in the structure's order.", "The formation energy is relative to bcc Ra, graphite and O₂ molecules.", "Nearly all the compounds of Ra from which the hull is built are copies of like elements' compounds, so a missing competing phase is likelier than usual.", "Radium has no stable isotope, so this crystal is radioactive.", "The gap in r²SCAN is typically 20 to 30% too narrow, by our tests."], "structure": {"cell": {"a": 6.639, "b": 5.442, "c": 9.173}, "sites": [["Ra", "4c", 0.2462, 0.25, 0.0837], ["C", "4c", 0.0782, 0.25, 0.7446], ["O", "4c", 0.0842, 0.25, 0.604], ["O", "8d", 0.0783, 0.0446, 0.815]], "relaxed_in": "r²SCAN", "before_relaxation": {"source": "a guess, made by putting other elements into another crystal's structure, with its cell estimated from like compounds, by learned potentials and a fit to DFT's volumes", "space_group": "Pnma", "cell": {"a": 6.581, "b": 5.477, "c": 9.176}, "sites": [["Ra", "4c", 0.2458, 0.25, 0.0835], ["C", "4c", 0.0817, 0.25, 0.7448], ["O", "4c", 0.0868, 0.25, 0.6033], ["O", "8d", 0.0826, 0.0446, 0.8157]]}}, "values": {"formation_energy_eV_per_atom": -2.386, "energy_above_hull_meV_per_atom": 0, "cohesive_energy_eV_per_atom": 5.91, "band_gap_eV": 5.02, "gap_is_direct": true, "least_direct_gap_eV": 5.02, "density_g_per_cm3": 5.73, "volume_Å3_per_atom": 16.57, "magnetic_order": "none", "formation_energy_with_spin_orbit_eV_per_atom": -2.384, "band_gap_with_spin_orbit_eV": 5.02, "least_direct_gap_with_spin_orbit_eV": 5.02, "dimensions_of_bonding": 3, "is_polar": false, "nearest_neighbours_Å": {"C–O": 1.29, "Ra–O": 2.83}, "neighbours": {"Ra": "9 O at 2.83 to 2.95 Å", "C": "3 O at 1.29 Å", "O1": "1 C at 1.29 Å and 3 Ra (1 at 2.83 and 2 at 2.95 Å)", "O2": "1 C at 1.29 Å and 3 Ra (1 at 2.84, 1 at 2.90 and 1 at 2.93 Å)"}, "lowest_mixture_of_other_formulas": [{"formula": "RaC2O4", "space_group": "P-1", "share_of_atoms": 0.7, "formation_energy_eV_per_atom": -1.929, "structure_is_by_analogy": true}, {"formula": "RaO2", "space_group": "I4/mmm", "share_of_atoms": 0.3, "formation_energy_eV_per_atom": -1.966, "structure_is_by_analogy": true}], "energy_above_that_mixture_meV_per_atom": -446}, "notes_on_the_results": {"notes": ["Through its 9 O, Ra shares edges with 6 Ra and 3 C, and corners with 6 Ra and 3 C. Through its 3 O, C shares edges with 3 Ra, and corners with 3 Ra.", "Another structure of this formula, one built by analogy with a form of BaCO₃, in space group P2_1/m, lies 14 meV per atom above the crystal.", "The relaxed crystal is itself among the listed phases, one built by analogy with a form of BaCO₃.", "No moments survive from a start with parallel spins.", "The band gap is direct, at Γ."]}, "run_times": {"relaxation_and_ground_state": ["The learned potential PET-MAD, first guess at the structure, which DFT may not use (20 atoms): 12 s on 4 vCPUs (Intel Xeon).", "r²SCAN single point, 3 runs (20 atoms): from 21 s (24 k-points) to 68 s (36 k-points, spin-polarised) on 4 vCPUs (Intel Xeon), summing to 2.1 min.", "r²SCAN relaxation (20 atoms, 36 k-points, 8 steps): 64 s on 16 vCPUs (Intel Xeon).", "r²SCAN single point with band energies (20 atoms, 36 k-points, bands at 72 k-points): 17 s on 16 vCPUs (Intel Xeon).", "r²SCAN single point with band energies (20 atoms, 36 k-points, bands at 4 k-points): 26 s on 4 vCPUs (Intel Xeon).", "r²SCAN+SOC single point with band energies (20 atoms, 24 k-points, bands at 12 k-points): 36 s on 16 vCPUs (AMD EPYC).", "Together these used 42 vCPU-minutes."]}}